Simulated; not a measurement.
{"formula": "BaSn2O3", "space_group": "C2/c", "property": "band gap", "method": {"name": "HSE06, without phonons or spin–orbit coupling, but for the values that name the coupling", "program": "dft", "known_error": "In our tests on 31 oxides and halides of Zn, Cd, Ga, In, Ge, Sn or Sb, HSE06's gap was nearly always narrower than the measured one, by 0.55 eV on average."}, "notes": ["HSE06's band edges were sought on its k-mesh, at points where the ground state's bands lie at or near their edges, and where its own levels pointed to a narrower gap. So a place that symmetry doesn't fix is usually taken from those bands, and is only rough.", "The change that spin–orbit coupling makes to the gap is from HSE06 made self-consistent with it.", "Coordinates of k are in the reciprocal axes of the conventional cell."], "structure": {"cell": {"a": 5.691, "b": 10.82, "c": 8.151, "beta": 90.76}, "sites": [["Ba", "4e", 0, 0.0126, 0.25], ["Sn", "8f", 0.0064, 0.3239, 0.5066], ["O", "4e", 0, 0.6282, 0.25], ["O", "8f", 0.1342, 0.1419, 0.5191]], "relaxed_in": "r²SCAN", "starting_structure": "a calculated one from the Open Quantum Materials Database"}, "values": {"band_gap_eV": 1.73, "gap_type": "indirect", "valence_top_at": "near k = (0.16, 0.05, 0.02)", "conduction_bottom_at": "zone-boundary point k = (0.5, 0.5, −0.5)", "least_direct_gap_eV": 2.19, "least_direct_gap_at": "near k = (0.37, 0.46, 0.07)", "band_gap_with_spin_orbit_eV": 1.72, "least_direct_gap_with_spin_orbit_eV": 2.19}, "ground_state": {"method": "r²SCAN", "program": "dft", "energy_above_hull_meV_per_atom": 83, "band_gap_eV": 1.38, "band_gap_with_spin_orbit_eV": 1.37, "magnetic_order": "none"}, "run_times": {"this_property": ["HSE06 single point with band energies, 2 runs (12 atoms): 54 s (18 k-points, bands at 3 k-points) and 6.3 min (75 k-points, bands at 5 k-points) on 16 vCPUs.", "HSE06+SOC single point with band energies (12 atoms, 18 k-points, bands at 3 k-points): 4.5 min on 16 vCPUs (Intel Xeon).", "Together these used 3.1 vCPU-hours."]}}